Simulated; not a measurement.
{"formula": "NbCo4Al5", "space_group": "P4/mmm", "property": "orbital make-up of the electronic states", "method": {"name": "r²SCAN, with Löwdin's projections of the states", "program": "our DFT code", "known_error": "In our tests on 61 crystals, our DFT code and VASP agreed within 0.05 eV on a centre and 1 point on a share nine times in ten, but another choice of orbitals often changes a share by 10 to 60% of itself, and typically moves a centre by 0.1 eV, or by 0.3 for an early metal's d and 0.7 for a metal's p."}, "notes": ["Our DFT code projects the states on free atoms' orbitals, made orthogonal by Löwdin's method, and our own script averages over energy, so counts and shares are approximate.", "A shell's centre is the mean energy of the middle 80% of its filled states, over all its element's atoms, and its marks are the means around their 10% and 90% points. Its count includes its share of the bonds, so a formally empty shell has one too.", "Energies are from the Fermi level, and states are counted down to −12 eV, or −17 for Nb 4d and Al 3p. A shell may have gaps between its marks, so its centre is a mean and needn't be a level. Weight in a distant band can pull a mark far out, and the centre too.", "Densities of states are of both spins, and are converged to about 5%, except beside narrow peaks and in dips. Those at the Fermi level are averaged over about 0.1 eV, so beside a steep edge they take in its tail.", "The rest of the states lies in shells that aren't named, such as most elements' outer s, or in no orbital, as between the atoms. Most metals' empty p shells aren't projected on, so their neighbours' counts and shares take in part of that weight.", "The remaining notes are on the crystal's structure and ground state.", "r²SCAN puts the magnetic metals Cr, Fe and Co too low in energy beside many of their compounds, so one that has been made can seem unstable, most of all where that element is among its competing phases.", "r²SCAN can give a metal moments that are too large, or that the real one lacks, and can choose the wrong order."], "caution": "The crystal's structure or ground state is in some doubt; see the notes after the results.", "structure": {"cell": {"a": 2.842, "c": 15.365}, "sites": [["Nb", "1a", 0, 0, 0], ["Co", "2g", 0, 0, 0.2228], ["Co", "2g", 0, 0, 0.4079], ["Al", "1d", 0.5, 0.5, 0.5], ["Al", "2h", 0.5, 0.5, 0.1329], ["Al", "2h", 0.5, 0.5, 0.3159]], "relaxed_in": "r²SCAN", "starting_structure": "a calculated one from the Alexandria database"}, "values": {"filled_shells": {"Nb 4d": {"electrons_per_atom": 4.4, "centre_eV": -2.26, "lower_mark_eV": -5.0, "upper_mark_eV": -0.6}, "Co 3d": {"electrons_per_atom": 8.1, "centre_eV": -1.97, "lower_mark_eV": -3.9, "upper_mark_eV": -0.9}, "Al 3p": {"electrons_per_atom": 2.3, "centre_eV": -4.19, "lower_mark_eV": -8.0, "upper_mark_eV": -1.4}}, "states_at_the_fermi_level_per_eV_per_atom": 0.32, "mean_states_per_eV_per_atom_in_ranges_from_the_fermi_level": {"−1.5 to 0 eV": 1.0, "−0.3 to 0 eV": 0.31, "0 to 0.3 eV": 0.31, "0 to 1.5 eV": 0.43}, "shares_at_the_fermi_level_percent": {"Co 3d": 52, "Nb 4d": 21, "Al 3p": 19, "the rest": 9}, "states_at_the_fermi_level_per_eV_per_atom_of_its_element": {"Nb 4d": 0.66, "Co 3d": 0.42, "Al 3p": 0.12}}, "ground_state": {"method": "r²SCAN", "program": "our DFT code", "energy_above_hull_meV_per_atom": 16, "magnetic_order": "antiferromagnetic"}, "notes_on_the_results": {"notes": ["Within 1.5 eV of the Fermi level the density of states, per eV and atom and averaged over about 0.1 eV, is highest (2.29) at the lower end of that range. Within 1.5 eV of the Fermi level it is lowest (0.27) at +0.30 eV.", "The remaining notes are on the crystal's structure and ground state.", "In its magnetic order, a distortion strains the crystal by up to 0.8%, which is averaged out in the structure that is given."]}, "run_times": {"this_property": ["Our DFT code, r²SCAN single point with density of states (20 atoms, 588 k-points, 3,312-point k-mesh for the density of states, spin-polarised): 8.7 min on 16 vCPUs (AMD EPYC)."]}}